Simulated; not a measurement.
{"film": "amorphous Ga₂O₃", "defect": "one added H", "method": "Plane-wave PAW DFT in VASP 6.6.1, with the potentials In_d, Ga_d_GW, Zn, O and H, at 450 eV, in a periodic amorphous cell of about 72 metal atoms, made self-consistent at the one k-point (¼, ¼, ¼). Each run begins with a rough one in PBEsol, which in a charged cell gives a BRMIX warning, as it starts from neutral atoms. Every run is a single point at a structure that r²SCAN relaxed in our DFT code, in a cell that a learned potential had quenched. A defect's structure is a minimum from a search about one site. It needn't be the lowest there, nor its charge the stable one. The cell has one defect for about 100 O, and a uniform background cancels any charge. Its O are matched to the perfect film's by the least movement, which also names any vacant site, and a distance from the defect is from the nearest of that site and its H. r²SCAN and LAK are meta-GGAs, and HSE06 is a screened hybrid. A shift is a core electron's binding energy, as XPS sees it, less its element's mean in the perfect cell. An initial-state shift has no hole, and is that of the depth of r²SCAN's 1s level, for the metals too. A shift with the hole comes from the cost in total energy of taking an electron from one atom's O 1s, In 3d, Ga 2p or Zn 2p shell and out of the cell, while the valence electrons relax, without spin, and the atoms and the other core electrons are held. That cost less the 1s level's depth is set against its mean over eight O, or two atoms of that metal, drawn at random from the perfect cell, and the difference is added to the initial-state shift. A defect's cell is aligned with the perfect one on the levels of the half of the atoms that lie furthest from the defect. The atoms described are any hydroxyl's O, the nearest metal to any H on metal and, where electrons are trapped, the nearby metal or pair of metals whose spheres gain most s electrons in r²SCAN. Beside an H, those must also match the metals that hold the electrons in our DFT code. If that leaves no O or no metal, the most changed one is added, which is that within 4 Å whose 1s level the defect moves most, up or down. In, Ga and Zn count as bonded to O within 2.65, 2.35 and 2.5 Å, and to H within 2.45, 2.2 and 2.25, and H to O within 1.3.", "film's_making": "The film is modelled by 8 cubic, periodic and stoichiometric cells of 180 atoms, with no surface and no hydrogen of their own. A learned potential cooled each from a melt, at 10 K/ps from 1,900 to 700 K, at no pressure. r²SCAN relaxed the cells to zero pressure, though a cube keeps a shear stress of about 1 GPa, and aged them: it put a vacancy (neutral, and +2) or a proton at each O, or a hydride beside each metal atom, relaxed, undid that and relaxed again, and kept any form that was over 0.04 eV lower with no O–O or metal–metal bond. A wider search can still find lower ones. A sputtered or ALD film isn't made so, and its structure may differ.", "known_errors": "An initial-state shift can have the wrong sign beside a defect: in our first 450 or so defects, r²SCAN's hole added 0.4 to 1.0 eV at a hydroxyl, and took 0.3 to 1.0 eV from a metal with trapped electrons, 0.2 ± 0.1 from a hydride's metal and 0.1 ± 0.2 from an O beside a vacancy. Beside a charged defect that was alone, with no free carriers, the shifts would be roughly 0.2 eV higher for each positive charge and lower for each negative one, which can be 100% of them, and that isn't added. The few drawn atoms leave the zero of the shifts with a hole unsure by about 0.04 eV, or 8% of a shift of 0.5 eV. In five defects' cells, a cutoff of 600 eV or four k-points moved r²SCAN's shifts by at most 0.01 eV, or 2% of their mean size. Between gases, such shifts were within about 5% of those of PySCF with all electrons, though each metal had only two or three gases. No larger cell was tried, and no second code has repeated a film.", "lab_check": "Against hydroxyls' measured O 1s shifts in eight crystalline hydroxides and oxyhydroxides, r²SCAN's were 14% (0.16 eV) off on average, mostly too small, which passes our bar of 25%. LAK's and HSE06's were 12% off. In amorphous InGaZnO₄, ZnGa₂O₄ and ZnAl₂O₄, seven separations of O 1s from a metal's line, less the same in that metal's own oxide, were 92% (0.23 eV) off in r²SCAN, which misses that bar, though the sources themselves scatter by 0.1 to 0.3 eV. The shifts of metal–metal bonds in GaSe and InSe had the right sign and were 33% too small, but are too few for a test. No shift at a vacancy or a hydride was checked.", "series": "XPS shifts: added H atoms in amorphous Ga₂O₃", "cell": {"name": "cell 8, site 83", "atoms_with_no_defect": "Ga72 O108", "side_Å": 12.96, "film's_density_g/cm³": 5.26}, "charge": "+1", "hydrogen_is": "a hydroxyl", "atoms_within_4_Å_of_the_defect_or_described_below,_by_their_numbers_in_this_cell,_xyz_in_Å": "H 180: 0.00 0.00 0.00; O 125: 0.22 0.86 0.47; O 94: -0.56 -1.09 -0.94; Ga 4: 0.13 0.42 2.25; O 102: 0.21 0.94 -2.18; Ga 24: -1.60 0.66 -1.64; Ga 12: 1.06 1.96 -0.89; Ga 67: 0.88 -0.93 -2.16; O 157: -1.39 -0.64 2.31; O 145: -2.69 0.98 -0.10; O 174: 2.51 -0.43 -1.31; Ga 19: -1.16 -2.63 -0.19; Ga 35: -2.94 -0.30 1.16; O 83: 2.15 -2.16 1.11; O 101: 1.81 0.01 2.89; O 123: 2.73 2.13 -0.11; O 100: -2.89 -1.95 0.21; O 147: -0.52 -3.17 1.49; Ga 55: 2.93 -2.08 -0.55; O 143: 1.65 -2.77 -1.76; O 99: 0.31 2.09 3.02; O 109: 0.26 3.54 -1.13; O 113: -2.62 -0.41 -2.81; O 132: -2.31 2.36 -2.18", "atoms": [{"line": "O 1s of atom 125", "is": "a hydroxyl's O", "neighbours_(and_how_many_O_each_metal_has)": "Ga at 1.83 Å (4 O), Ga at 1.94 Å (4 O); H at 1.006 Å", "from_the_defect_Å": 1.01, "in_the_perfect_film": "Ga at 1.80 Å (4 O), Ga at 1.87 Å (4 O), Ga at 2.13 Å (6 O)", "moved_from_there_Å": 0.64, "initial-state_shift_in_r²SCAN_eV": 0.53, "of_which_the_change_from_the_perfect_film_eV": 1.22, "shift_with_the_hole_eV": {"r²SCAN": 1.14, "LAK": 1.25, "HSE06": 1.15}}, {"line": "Ga 2p of atom 12", "is": "the most changed metal within 4 Å", "neighbours": "O at 1.80, 1.84, 1.85 and 1.94 Å; nearest metal Ga at 2.96 Å", "from_the_defect_Å": 2.4, "in_the_perfect_film": "O at 1.81, 1.86, 1.86 and 1.87 Å; nearest metal Ga at 2.83 Å", "moved_from_there_Å": 0.11, "initial-state_shift_in_r²SCAN_eV": 0.0, "of_which_the_change_from_the_perfect_film_eV": 0.52, "shift_with_the_hole_eV": {"r²SCAN": 0.02, "LAK": 0.0, "HSE06": 0.02}}], "other_atoms_within_4_Å": {"columns": "the atom (and its neighbours), its distance from the defect in Å, its initial-state shift in r²SCAN, and the change in that from the perfect film, in eV", "rows": ["O 94 (Ga3) 1.54 0.11 0.47", "Ga 4 (4 O) 2.29 0.49 0.33", "O 102 (Ga3) 2.38 -0.26 0.54", "Ga 24 (5 O, was 6 O) 2.38 0.19 0.51", "Ga 67 (5 O) 2.51 -0.02 0.32", "O 157 (Ga3) 2.77 0.94 0.35", "O 145 (Ga3) 2.86 0.36 0.63", "O 174 (Ga3) 2.86 -0.05 0.09", "Ga 19 (4 O) 2.88 0.51 0.20", "Ga 35 (4 O) 3.18 0.83 0.36", "O 83 (Ga3) 3.25 -0.34 0.10", "O 101 (Ga3) 3.41 0.33 0.15", "O 123 (Ga3) 3.46 0.04 0.09", "O 100 (Ga3) 3.50 0.69 0.25", "O 147 (Ga3) 3.54 0.72 0.07", "Ga 55 (4 O) 3.63 0.02 0.14", "O 143 (Ga3) 3.68 0.00 0.15", "O 99 (Ga3) 3.69 0.52 0.28", "O 109 (Ga3) 3.73 -0.40 0.17", "O 113 (Ga3) 3.86 0.60 0.24", "O 132 (Ga4, was Ga3) 3.95 -0.05 0.66"]}, "initial-state_shifts_in_r²SCAN_of_the_cell's_107_O_other_than_a_hydroxyl's": {"mean_change_from_the_perfect_film_of_the_15_within_4_Å_eV": 0.28, "greatest_eV": {"here": 0.94, "at_the_same_sites_in_the_perfect_film": 0.71}, "number_over_+0.8_eV": {"here": 1, "at_the_same_sites_in_the_perfect_film": 0}}, "rough_addition_to_the_shifts_beside_the_defect_if_it_were_alone,_with_no_background_or_free_carriers,_as_a_point_charge_in_the_film's_calculated_static_permittivity_eV": 0.23, "mean_seconds_for_one_hole_on_16_vCPUs,_with_the_last_two_starting_from_r²SCAN's_orbitals": {"the start in PBEsol": 428, "r²SCAN": 632, "LAK": 679, "HSE06": 4352}, "run_times": ["r²SCAN ground state, with core levels and field gradients, in VASP, 2 runs (180 to 181 atoms): 559 to 736 s each on 16 vCPUs (AMD EPYC, Intel Xeon).", "single points with a core hole in r²SCAN, then LAK, then HSE06, in VASP, 2 runs (181 atoms): 4,722 to 7,466 s each on 16 vCPUs (AMD EPYC).", "LAK ground state, with core levels and field gradients, in VASP (181 atoms): 622 s on 16 vCPUs (Intel Xeon).", "HSE06 ground state, with core levels and field gradients, in VASP (181 atoms): 2,644 s on 16 vCPUs (AMD EPYC)."]}